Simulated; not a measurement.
{"formula": "LaRh5Sb2", "space_group": "Immm", "property": "electric field gradients and quadrupole couplings", "method": {"name": "r²SCAN", "program": "dft", "known_error": "In our tests on 74 crystals, 83 quadrupole couplings of various elements lay typically 10% from the measured ones, and within 25% four times in five, though small ones can be far off."}, "notes": ["The gradients are for atoms at rest. Vzz is the tensor's principal value of largest size. A coupling is the size of eQVzz/h, for the isotope's tabulated quadrupole moment Q (Stone, IAEA, INDC(NDS)-0833, 2021). A site's number counts its element's sites in the structure's order.", "Spin–orbit coupling is left out, which can move the gradients at and beside Sb. In our tests it moved some heavy elements' by next to nothing, and Bi's in Bi₂Se₃ by over half."], "caution": "Some of these results are doubtful; see the notes after them.", "structure": {"cell": {"a": 4.001, "b": 7.166, "c": 10.412}, "sites": [["La", "2a", 0, 0, 0], ["Rh", "2d", 0.5, 0, 0.5], ["Rh", "8l", 0, 0.1933, 0.365], ["Sb", "4j", 0.5, 0, 0.2569]], "relaxed_in": "r²SCAN", "starting_structure": "a calculated one from the Alexandria database"}, "values": {"sites": {"La": {"Vzz_1e21_V_per_m2": 6.95, "asymmetry": 0.68, "isotope": "139La", "quadrupole_coupling_size_MHz": 34.6, "highest_NQR_line_MHz": 7.06}, "Rh1": {"Vzz_1e21_V_per_m2": 2.32, "asymmetry": 0.47}, "Rh2": {"Vzz_1e21_V_per_m2": -2.11, "asymmetry": 0.09}, "Sb": {"Vzz_1e21_V_per_m2": 12.1, "asymmetry": 0.27, "Vzz_axis": "along a", "isotope": "121Sb", "quadrupole_coupling_size_MHz": 159, "highest_NQR_line_MHz": 47.1}}}, "ground_state": {"method": "r²SCAN", "program": "dft", "energy_above_hull_meV_per_atom": 73, "magnetic_order": "none"}, "notes_on_the_results": {"notes": ["By Löwdin's projections, Sb's p orbital along the axis of Vzz holds 1.05 electrons, and the two across it 1.12 each on average. These counts move charge from anions to cations, so they compare only between sites with like neighbours, and to about 0.03 electron. In our tests an imbalance of under 0.2 electron followed the gradient poorly.", "At La, Rh1 and Rh2, a coarser mesh of k-points may change the gradient by up to a quarter, or by 0.04 × 10²¹ V/m² where it is small."]}, "run_times": {"this_property": ["r²SCAN single point with electric field gradients, 2 runs (8 atoms): 11 s (1,296 k-points) and 17 s (2,560 k-points) on 16 vCPUs (AMD EPYC).", "r²SCAN single point (8 atoms, 576 k-points): 23 s on 4 vCPUs (AMD EPYC).", "Together these used 9.0 vCPU-minutes."]}}